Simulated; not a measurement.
{"formula": "SrNb5O8", "space_group": "P4/m", "property": "relaxed structure and formation energy", "method": {"name": "r²SCAN", "program": "dft", "known_error": "On oxides and halides in our tests, it missed measured formation enthalpies by 0.07 eV per atom and volumes by 1% on average. Its competing phases and elements may have used any of our builds. Put on one zero, their energies agreed within 0.13 meV per atom in nine of ten, but about one magnetic run in fifty ended in another state."}, "notes": ["A learned potential took the relaxation's first steps, and DFT finished it. No distortion of lower symmetry was looked for, except any that an order of spins or orbitals brings, so the crystal may be unstable against one.", "The hull is built from a list of measured and predicted phases of these elements, in the same method. Most of those were relaxed by a learned potential and then loosely by DFT, which in a few left the potential's cell as it was.", "In our tests the cohesive energies of 22 transition metals missed by 0.4 eV per atom on average, and a compound carries its elements' errors in proportion.", "The states at the Fermi level are averaged over about 0.1 eV.", "A label such as Nb1 counts that element's sites, in the structure's order.", "The formation energy is relative to fcc Sr (ferromagnetic in r²SCAN, unlike the real metal; the moments lower that metal by about 8 meV per Sr atom), bcc Nb and O₂ molecules.", "Our list of phases has no other structure of this formula, so none was compared."], "structure": {"cell": {"a": 6.564, "c": 4.105}, "sites": [["Sr", "1a", 0, 0, 0], ["Nb", "1c", 0.5, 0.5, 0], ["Nb", "4k", 0.2099, 0.3993, 0.5], ["O", "4j", 0.2015, 0.3828, 0], ["O", "4k", 0.0978, 0.7041, 0.5]], "relaxed_in": "r²SCAN", "before_relaxation": {"source": "a guess, made by putting other elements into another crystal's structure, and relaxing or resizing it with learned potentials", "space_group": "P4/m", "cell": {"a": 6.583, "c": 4.104}, "sites": [["Sr", "1a", 0, 0, 0], ["Nb", "1c", 0.5, 0.5, 0], ["Nb", "4k", 0.2109, 0.3991, 0.5], ["O", "4j", 0.2012, 0.3852, 0], ["O", "4k", 0.0977, 0.704, 0.5]]}}, "values": {"formation_energy_eV_per_atom": -2.695, "energy_above_hull_meV_per_atom": 3, "cohesive_energy_eV_per_atom": 6.74, "band_gap_eV": 0.0, "states_at_fermi_level_per_eV_per_atom": 0.13, "unenhanced_sommerfeld_coefficient_mJ_per_K2_per_mol_of_atoms": 0.3, "density_g_per_cm3": 6.39, "volume_Å3_per_atom": 12.63, "magnetic_order": "none", "dimensions_of_bonding": 3, "is_polar": false, "nearest_neighbours_Å": {"Nb–O": 2.06, "Sr–O": 2.84}, "neighbours": {"Sr": "12 O (4 at 2.84 and 8 at 2.90 Å) [SrO₁₂ cuboctahedron]", "Nb1": "4 O at 2.11 Å and 8 Nb at 2.88 Å", "Nb2": "5 O (3 at 2.06 and 2 at 2.13 Å) and 4 Nb (2 at 2.85 and 2 at 2.88 Å) [NbO₅ square pyramid]", "O1": "3 Nb (2 at 2.06 and 1 at 2.11 Å) and 1 Sr at 2.84 Å", "O2": "3 Nb (1 at 2.06 and 2 at 2.13 Å) and 2 Sr at 2.90 Å"}, "shortest_distances_of_other_pairs_Å": {"Sr–Nb": 3.6}, "lowest_mixture_of_other_formulas": [{"formula": "SrNb8O14", "space_group": "Pbam", "share_of_atoms": 0.411, "formation_energy_eV_per_atom": -2.769, "structure_is_from": "the Materials Project"}, {"formula": "SrNb7O9", "space_group": "P4/mmm", "share_of_atoms": 0.364, "formation_energy_eV_per_atom": -2.498, "structure_is_by_analogy": true}, {"formula": "SrNb2O4", "space_group": "Pbcm", "share_of_atoms": 0.225, "formation_energy_eV_per_atom": -2.891, "structure_is_from": "the Materials Project"}], "energy_above_that_mixture_meV_per_atom": 3}, "notes_on_the_results": {"notes": ["Through its 12 O, Sr shares faces with 2 Sr and 8 Nb, and corners with 12 Nb. Through its 4 O, Nb1 shares corners with 4 Sr and 8 Nb (Nb–O–Nb 87°). Through its 5 O, Nb2 shares faces with 2 Sr, an edge with 1 Nb, and corners with 2 Sr and 8 Nb (Nb–O–Nb 86 to 177°).", "The relaxed crystal is itself among the listed phases, one built by analogy with a form of BaNb₅O₈.", "No lower state came from starting with parallel or opposed spins."]}, "run_times": {"relaxation_and_ground_state": ["The learned potential PET-MAD, first guess at the structure, which DFT may not use (14 atoms): 12 s on 4 vCPUs (AMD EPYC).", "r²SCAN single point, 5 runs (14 atoms): from 10 s (128 k-points, light settings) to 15 s (128 k-points, spin-polarised, light settings) on 4 vCPUs (AMD EPYC), summing to 65 s.", "r²SCAN single point, 7 runs: from 7 s (14 atoms, 504 k-points) to 14 s (28 atoms, 4×4×4 k-mesh, spin-polarised, light settings) on 16 vCPUs (AMD EPYC), summing to 69 s.", "r²SCAN relaxation (14 atoms, 192 k-points, 6 steps): 9 s on 16 vCPUs (AMD EPYC).", "r²SCAN single point with band energies (14 atoms, 250 k-points, bands at 176 k-points): 10 s on 16 vCPUs (AMD EPYC).", "Together these used 29 vCPU-minutes."]}}